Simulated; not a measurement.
{"material": "amorphous Al₂SiO₅", "defect": "C in place of Si", "method": "These results are calculated by density functional theory, in the hybrid HSE06 unless a key names another functional. The film is modelled by 6 periodic cells, with no surface, which were chosen from 8 for a low energy, a wide gap and few dangling bonds. First the learned potential PET-MAD-S 1.6 quenched them from the melt at about 70 K/ps, with springs to keep hot anions from pairing. r²SCAN then aged each by keeping whichever of over 100 local disturbances lowered it, and r²SCAN+rVV10 relaxed it to zero stress. Plain r²SCAN then relaxed its atoms once more. Each site is a random Si atom of a cell. The film only relaxes about the defect, and isn't melted or annealed with it, so an impurity that was there during growth may be bonded otherwise. Our plane-wave PAW DFT code relaxed each charge at fixed volume and spin, first in r²SCAN (500 eV) from distorted starts and from the neighbouring charges' structures, and then in HSE06 (450 eV) from the best of those, at the k-point (¼, ¼, ¼), with Γ too for the band edges. Spin–orbit coupling and zero-point motion are left out. Charged cells have Kumagai and Oba's correction, and vertical levels that of Gake et al., both in our own code, with the film's dielectric constants from perturbation theory in r²SCAN, at Γ in one to three of its cells.", "known_error": "In our tests, mostly on vacancies, H and main-group guests in oxides and nitrides, a site's thermodynamic level in HSE06 moved by 0.05 eV in VASP at the same structures (root mean square), by 0.2 in a cell four times as large, and by 0.2 with 60% more starts, which moved a mean of six sites by 0.1. Most hardly moved, and a few by 1 eV or more. Those starts moved HSE06's vertical levels by 0.4 eV, and formation energies in both HSE06 and r²SCAN by 0.2, apart from two sites in Si₃N₄. Where we compared them, HSE06's gaps of such cells lay from about 1.5 eV under measured ones (SiO₂ and AlN) to about 1 over (Nb₂O₅), so whether a level near an edge is in a real film's gap isn't settled.", "check_against_measurements": "In HSE06, eleven vertical levels in amorphous oxides were 0.9 eV from measured absorption, photoemission and detrapping energies (root mean square), which misses our bar of 0.6, though an absorption also has the attraction that these leave out. The error in a change was 1.2 eV, against 2.1 for predicting none. HSE06's thermodynamic levels in two silicate glasses failed against redox potentials in melts: under 80% of pairs were in order, and changes were worse than predicting none. A melt compensates each charge and these cells don't, and the errors follow the defect's charge, by about 1 eV for each unit.", "warnings": ["Some of these results are doubtful; see the notes after them."], "definitions": "A level is the Fermi level at which two relaxed charges are equal in energy, whatever barrier lies between them. A vertical level keeps the atoms of its first charge, and has no attraction between electron and hole. Each method's edges are its own highest filled and lowest empty levels of the same cell with nothing added. They can be tail states, and they and the film's own traps can lie on the miscoordinated atoms that a fast quench leaves. U is the level at which a charge gains an electron less that at which it loses one. It is given only at sites where every carrier is on or beside the defect, and the spin on the C changes in both steps with no bond between anions made or broken, so its mean needn't be the difference of the mean levels. A carrier counts as spread if under about half of it lies in a sphere of 15 atoms' volume. So small a cell can't hold a shallow, hydrogen-like state. A state with no unpaired electron is spin-restricted. Each method has its own state of each charge, which is the lowest that it found, except that one with a spread carrier has to be 0.7 eV lower to count, and one with a carrier trapped elsewhere 0.5 eV. Charges that weren't tried can be lower, as the film itself can trap further carriers. A bond is any contact within 0.45 Å of the covalent radii's sum that no third atom bridges at over 80°. Formation energies have the Fermi level at the method's own valence edge, and exchange atoms with graphite and Si. They leave out what the glass itself gained, where undoing the defect shows a gain. If the C held all the change, its formal valence would be the charge plus 4. An atom's spin or share is that in its Voronoi cell.", "charges_tried": ["+1", "0", "−1", "−2"], "site": "5 of 6", "place_angstrom": [5.34, 10.96, 4.97], "bonds_of_the_Si_that_was_there_in_r2scan": "O at 1.58, O at 1.59, O at 1.62, O at 1.66 Å", "the_host_cells_atoms_by_number_of_bonds_in_r2scan": {"Al": {"4": 16, "5": 10, "6": 2}, "O": {"2": 27, "3": 42, "4": 1}, "Si": {"4": 12, "5": 2}}, "structure_before_relaxing_made_from_the_r2scan_host": {"lattice_angstrom": [[11.009, -0.311, -0.228], [-0.307, 11.011, 0.206], [-0.23, 0.211, 10.823]], "positions_angstrom": {"Al1": [6.0, 6.7, 10.81], "Al2": [8.06, 6.81, 1.91], "Al3": [0.37, 4.8, 1.29], "Al4": [4.64, 6.06, 7.25], "Al5": [0.9, 2.07, 6.9], "Al6": [4.63, 9.27, 8.98], "Al7": [7.12, 8.75, 8.77], "Al8": [1.11, 8.43, 4.56], "Al9": [6.62, 0.71, 7.56], "Al10": [6.3, 3.85, 6.67], "Al11": [0.59, 6.85, 8.9], "Al12": [0.05, 7.91, 0.75], "Al13": [3.4, 9.08, 6.55], "Al14": [-0.31, 6.62, 5.74], "Al15": [2.68, 6.53, 0.57], "Al16": [4.84, 7.39, 2.57], "Al17": [1.22, 1.0, 9.64], "Al18": [4.71, 1.25, 10.15], "Al19": [0.21, 3.63, 4.38], "Al20": [6.1, 2.86, 4.04], "Al21": [9.0, 5.83, 9.9], "Al22": [4.12, 9.52, 1.2], "Al23": [1.09, 2.27, 1.63], "Al24": [0.47, 10.27, 6.88], "Al25": [3.29, 3.5, 5.77], "Al26": [4.14, 1.19, 2.29], "Al27": [9.71, 8.65, 3.17], "Al28": [2.98, 5.96, 4.7], "O29": [5.08, 4.39, 8.02], "O30": [6.64, 10.28, 4.28], "O31": [3.37, 5.22, 1.55], "O32": [9.57, 10.31, 3.63], "O33": [1.33, 3.64, 0.29], "O34": [3.64, 7.84, 1.3], "O35": [0.73, 3.86, 2.71], "O36": [11.27, 4.82, 8.83], "O37": [3.42, 10.2, 7.92], "O38": [9.53, 7.81, 12.54], "O39": [-0.74, 7.38, 10.05], "O40": [7.59, 7.9, 7.38], "O41": [7.44, 3.87, 5.0], "O42": [5.1, 1.23, 8.37], "O43": [0.92, 9.38, 3.14], "O44": [0.21, 7.14, 7.27], "O45": [4.15, 7.03, 4.07], "O46": [3.03, 1.08, 9.53], "O47": [4.92, 1.11, 3.83], "O48": [6.05, 10.01, 8.21], "O49": [10.23, 1.93, 3.92], "O50": [1.41, 6.71, 4.77], "O51": [5.23, 3.67, 2.74], "O52": [3.39, 5.31, 6.29], "O53": [10.36, 1.86, 0.96], "O54": [8.44, 0.55, 7.99], "O55": [6.32, 5.76, 6.58], "O56": [4.77, 2.99, 10.34], "O57": [8.71, 6.09, 5.76], "O58": [4.83, 5.66, 10.19], "O59": [2.82, 4.45, 9.2], "O60": [7.4, 10.8, 1.78], "O61": [1.57, 0.4, 7.8], "O62": [1.4, 3.33, 5.67], "O63": [1.69, 9.21, 6.05], "O64": [8.33, 5.56, 3.1], "O65": [8.27, 5.51, 8.35], "O66": [9.5, 4.51, 11.1], "O67": [4.2, 7.79, 7.51], "O68": [3.07, 4.32, 4.02], "O69": [7.25, 2.01, 3.01], "O70": [2.05, 7.24, 9.79], "O71": [1.07, 2.61, 8.75], "O72": [1.05, 0.82, 2.86], "O73": [1.0, 6.44, 1.28], "O74": [7.39, 2.65, 7.45], "O75": [6.27, 0.85, 5.9], "O76": [1.58, 0.84, 0.61], "O77": [9.24, 2.78, 9.27], "O78": [4.27, 9.83, 5.28], "O79": [5.08, 3.29, 5.51], "O80": [5.79, 8.08, 9.75], "O81": [0.28, 11.6, 5.72], "O82": [7.87, 8.38, 2.93], "O83": [10.21, 4.68, 4.69], "O84": [-0.73, 11.54, 9.81], "O85": [3.08, 2.0, 6.83], "O86": [10.14, 2.19, 6.81], "O87": [8.45, 9.37, 9.63], "O88": [7.81, 2.2, 0.4], "O89": [6.2, 6.7, 1.74], "O90": [7.98, 6.28, 0.12], "O91": [10.38, 7.8, 4.56], "O92": [9.98, 9.68, 7.44], "O93": [5.42, 9.14, 2.36], "O94": [0.95, 9.41, 0.73], "O95": [3.01, 2.53, 2.1], "O96": [3.02, 10.62, 2.09], "O97": [5.51, 1.0, 1.14], "O98": [4.38, 10.29, 10.47], "Si99": [3.69, 4.0, 2.53], "Si100": [7.77, 6.37, 7.09], "Si101": [7.14, 1.33, 1.6], "Si102": [8.93, 2.17, 7.82], "Si103": [6.91, 9.68, 2.84], "Si104": [8.55, 4.94, 4.53], "Si105": [4.4, 4.27, 9.52], "Si106": [9.3, 10.37, 8.72], "Si107": [1.29, 10.52, 1.91], "Si108": [3.41, 0.83, 7.93], "Si109": [1.3, 4.02, 9.49], "Si110": [9.34, 2.64, 0.05], "Si111": [10.85, 0.48, 3.82], "C112": [5.34, 10.96, 4.97]}}, "gap_in_hse06_ev": 5.68, "gap_in_r2scan_ev": 4.56, "levels": [{"charges": "+1/0", "above_valence_edge_in_hse06_ev": 0.9, "below_conduction_edge_in_hse06_ev": 4.78, "above_valence_edge_in_r2scan_ev": 0.17, "notes_on_hse06": ["Here the spin changes on the atoms beside the C, and hardly on the C itself."]}, {"charges": "0/−1", "above_valence_edge_in_hse06_ev": 5.17, "below_conduction_edge_in_hse06_ev": 0.52, "above_valence_edge_in_r2scan_ev": 4.2}, {"charges": "−1/−2", "above_valence_edge_in_hse06_ev": 3.6, "below_conduction_edge_in_hse06_ev": 2.08, "above_valence_edge_in_r2scan_ev": 2.7}, {"charges": "0/−2", "above_valence_edge_in_hse06_ev": 4.38, "below_conduction_edge_in_hse06_ev": 1.3, "above_valence_edge_in_r2scan_ev": 3.45}], "vertical_levels": [{"from_charge": "+1", "to_charge": "0", "above_valence_edge_in_hse06_ev": 2.91, "below_conduction_edge_in_hse06_ev": 2.78}, {"from_charge": "−1", "to_charge": "0", "above_valence_edge_in_hse06_ev": 1.83, "below_conduction_edge_in_hse06_ev": 3.86}, {"from_charge": "−1", "to_charge": "−2", "above_valence_edge_in_hse06_ev": 7.04, "below_conduction_edge_in_hse06_ev": -1.36, "notes_on_hse06": ["Here it lies within the conduction band."]}], "u_by_charge_in_hse06_ev": {"−1": -1.57}, "states_in_hse06": [{"charge": "+1", "unpaired_electrons": 1, "carriers": "on or beside the defect", "lowest_of_the_charges_tried_at_fermi_levels": "below 0.90 eV", "formation_energy_in_r2scan_ev": 5.7, "correction_included_in_hse06_ev": 0.21, "bonds_of_the_added_C": "O at 1.25, O at 1.26, O at 1.29 Å", "atoms_with_most_spin": [{"atom": "O47", "spin": 0.71, "from_the_added_atom_angstrom": 2.6, "bonds": "Al at 1.75, Al at 1.94 Å"}, {"atom": "O69", "spin": 0.28, "from_the_added_atom_angstrom": 3.4, "bonds": "Si at 1.59, Al at 1.77 Å"}], "unpaired_electrons_tried_in_either_method": [1], "starts": {"HSE06": 3, "r²SCAN": 13}, "largest_force_ev_per_angstrom": 0.019, "relaxed_positions_of_atoms_that_moved_over_0.15_angstrom": {"Al20": [6.01, 3.01, 4.04], "O30": [6.71, 10.21, 4.5], "O31": [3.32, 5.35, 1.63], "O47": [4.98, 1.4, 3.73], "O51": [5.27, 3.95, 2.76], "O60": [7.34, 10.78, 1.95], "O63": [1.85, 9.26, 5.92], "O69": [7.04, 1.94, 3.07], "O74": [7.35, 2.5, 7.33], "O75": [6.22, 0.43, 5.87], "O77": [9.1, 2.74, 9.26], "O78": [4.73, 9.7, 5.35], "O93": [5.37, 9.17, 2.51], "C112": [5.74, 10.45, 5.33]}}, {"charge": "0", "unpaired_electrons": 0, "lowest_of_the_charges_tried_at_fermi_levels": "above 0.90 eV and below 4.38 eV", "formation_energy_in_r2scan_ev": 5.86, "bonds_of_the_added_C": "O at 1.25, O at 1.26, O at 1.29 Å", "other_minima": [{"uncorrected_energy_over_this_in_hse06_ev": 0.18, "unpaired_electrons": 0}], "unpaired_electrons_tried_in_either_method": [0], "starts": {"HSE06": 2, "r²SCAN": 13}, "largest_force_ev_per_angstrom": 0.038, "relaxed_positions_of_atoms_that_moved_over_0.15_angstrom": {"Al20": [5.73, 2.66, 3.97], "Al26": [3.99, 1.2, 2.31], "O30": [6.69, 10.25, 4.49], "O36": [11.36, 4.83, 8.68], "O41": [7.61, 3.92, 5.21], "O44": [0.32, 7.29, 7.28], "O47": [4.54, 1.36, 3.88], "O60": [7.31, 10.8, 1.94], "O63": [1.88, 9.28, 5.91], "O69": [7.09, 1.98, 3.11], "O74": [7.34, 2.46, 7.38], "O75": [6.19, 0.44, 5.88], "O77": [9.1, 2.71, 9.26], "O78": [4.76, 9.66, 5.38], "O93": [5.36, 9.16, 2.53], "O95": [2.96, 2.62, 1.95], "C112": [5.73, 10.46, 5.34]}}, {"charge": "−1", "unpaired_electrons": 1, "carriers": "on or beside the defect", "formation_energy_in_r2scan_ev": 10.07, "correction_included_in_hse06_ev": 0.27, "bonds_of_the_added_C": "O at 1.33, O at 1.36, O at 1.38 Å", "atoms_with_most_spin": [{"atom": "C112", "spin": 0.65}], "other_minima": [{"uncorrected_energy_over_this_in_hse06_ev": -0.14, "unpaired_electrons": 1, "carriers": "some trapped elsewhere in the film"}], "unpaired_electrons_tried_in_either_method": [1], "starts": {"HSE06": 2, "r²SCAN": 18}, "largest_force_ev_per_angstrom": 0.027, "relaxed_positions_of_atoms_that_moved_over_0.15_angstrom": {"Al1": [6.11, 6.7, 10.57], "Al4": [4.61, 6.05, 7.54], "Al8": [1.35, 8.38, 4.61], "Al9": [6.59, 0.73, 7.39], "Al13": [3.11, 8.83, 6.6], "Al14": [-0.14, 6.54, 5.63], "Al16": [4.95, 7.3, 2.44], "Al21": [9.14, 5.79, 9.83], "Al24": [0.33, 10.38, 6.91], "Al25": [3.26, 3.66, 5.76], "Al26": [4.26, 1.33, 2.34], "Al28": [3.19, 6.28, 4.74], "O29": [4.88, 4.06, 7.85], "O30": [6.45, 10.25, 4.39], "O36": [11.24, 4.84, 8.99], "O37": [3.45, 10.24, 7.69], "O44": [0.28, 6.9, 7.24], "O45": [4.64, 6.42, 3.8], "O47": [5.12, 0.9, 3.85], "O48": [6.05, 10.03, 8.05], "O50": [1.4, 6.54, 4.65], "O51": [5.04, 3.23, 2.7], "O52": [3.47, 5.46, 6.32], "O55": [6.28, 5.71, 6.84], "O57": [8.54, 6.14, 5.67], "O58": [5.04, 5.69, 9.61], "O63": [1.41, 9.22, 6.26], "O65": [8.44, 5.47, 8.28], "O67": [4.12, 7.82, 7.69], "O75": [6.4, 0.89, 5.64], "O78": [3.18, 8.18, 4.99], "O89": [6.26, 6.71, 1.47], "O90": [8.07, 6.28, -0.01], "O92": [9.86, 9.77, 7.46], "O95": [2.89, 2.48, 2.18], "Si105": [4.41, 4.17, 9.39], "C112": [5.54, 11.12, 4.92]}}, {"charge": "−2", "unpaired_electrons": 0, "carriers": "on or beside the defect", "lowest_of_the_charges_tried_at_fermi_levels": "above 4.38 eV", "formation_energy_in_r2scan_ev": 12.77, "correction_included_in_hse06_ev": 0.88, "bonds_of_the_added_C": "O at 1.24, O at 1.32, Al at 2.12 Å", "other_minima": [{"uncorrected_energy_over_this_in_hse06_ev": 0.26, "unpaired_electrons": 0}], "unpaired_electrons_tried_in_either_method": [0, 2], "starts": {"HSE06": 2, "r²SCAN": 29}, "largest_force_ev_per_angstrom": 0.048, "relaxed_positions_of_atoms_that_moved_over_0.15_angstrom": {"Al2": [8.09, 6.94, 1.99], "Al6": [4.55, 9.14, 8.9], "Al8": [1.38, 8.36, 4.58], "Al9": [6.55, 0.53, 7.32], "Al13": [3.43, 8.97, 6.33], "Al15": [2.63, 6.67, 0.7], "Al16": [4.95, 7.39, 2.68], "Al18": [4.74, 1.08, 10.04], "Al20": [5.73, 2.73, 3.94], "Al22": [4.24, 9.59, 1.33], "Al27": [9.88, 8.72, 3.28], "Al28": [3.09, 6.16, 4.69], "O30": [6.82, 10.46, 4.71], "O31": [3.18, 5.23, 1.5], "O34": [3.7, 7.89, 1.45], "O36": [11.43, 4.84, 8.83], "O38": [9.47, 7.98, 12.56], "O41": [7.49, 3.98, 5.1], "O42": [5.06, 1.11, 8.16], "O45": [4.62, 6.27, 3.85], "O47": [4.67, 1.31, 3.87], "O50": [1.32, 6.5, 4.66], "O51": [5.13, 3.72, 2.62], "O54": [8.41, 0.43, 7.87], "O56": [4.99, 2.8, 10.15], "O58": [5.08, 5.4, 10.4], "O59": [2.97, 4.38, 9.3], "O60": [7.33, 10.83, 2.1], "O63": [1.65, 9.37, 6.07], "O69": [7.12, 2.09, 3.08], "O74": [7.29, 2.41, 7.21], "O75": [5.23, -1.2, 5.37], "O77": [8.97, 2.7, 9.23], "O78": [3.17, 8.04, 4.82], "O82": [7.91, 8.45, 3.22], "O89": [6.31, 6.97, 1.67], "O91": [10.53, 7.84, 4.62], "O93": [5.42, 9.2, 2.71], "Si102": [8.84, 2.05, 7.75], "Si103": [6.92, 9.73, 3.2], "Si105": [4.57, 4.17, 9.53], "C112": [5.91, 10.56, 5.67]}}], "notes_on_the_results": {"warnings": ["HSE06 often shares a hole between two O in silica, as at five of our six sites of Al there, where spin resonance finds it on one."]}}